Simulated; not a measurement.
{"formula": "PtSn3S8", "space_group": "R-3m", "property": "one free layer's structure and bands, and the energy to peel it off the crystal", "method": {"name": "r²SCAN+rVV10, with HSE06 for the gap that is marked so", "program": "dft", "known_error": "In our tests its exfoliation energies lay within the wide scatter of measurements for three crystals and 35% under the one measurement for a fourth, the gaps of 11 monolayers were on average a fifth narrower than tunnelling spectra give on a substrate (which itself narrows them), and the ionisation energies of three dichalcogenides were within 0.15 eV of the usual values on a substrate, so that with the narrow gaps their affinities came out 0.4 to 0.6 eV too large, while wide-gap BN's ionisation energy was 1.5 eV too small. Those tests were all without HSE06."}, "notes": ["The layer's other figures leave out spin–orbit coupling.", "The shortest contact between the crystal's layers is S–S.", "The layer was relaxed with about 14 Å of vacuum between its images, keeping its symmetry, and wasn't tested for distortions or unstable vibrations. Its cell is converged to about 0.3% by its stress, with any steps made between relaxations in fixed cells.", "The space group and the ground state are the bulk crystal's, as are the sizes of the errors in the later notes, though their warnings about the method hold for the layer too.", "The remaining notes are on the crystal's structure and ground state.", "The gap in r²SCAN+rVV10 is typically 20 to 30% too narrow, by our tests."], "caution": "Some of these results are doubtful; see the notes after them.", "structure": {"free_layer": {"layer_group_in_its_standard_setting": "p-3m1", "cell": {"a": 7.252, "b": 7.252, "gamma": 120.0}, "columns": ["element", "x", "y", "height_Å"], "atoms": [["Pt", 0.0, 0.0, 0.0], ["Sn", 0.0, 0.5, 0.0], ["Sn", 0.5, 0.0, 0.0], ["Sn", 0.5, 0.5, 0.0], ["S", 0.3333, 0.6667, -1.484], ["S", 0.3128, 0.1564, -1.381], ["S", 0.8436, 0.1564, -1.381], ["S", 0.8436, 0.6872, -1.381], ["S", 0.1564, 0.3128, 1.381], ["S", 0.1564, 0.8436, 1.381], ["S", 0.6872, 0.8436, 1.381], ["S", 0.6667, 0.3333, 1.484]], "relaxed_in": "r²SCAN+rVV10"}, "bulk_crystal": {"cell": {"a": 7.252, "c": 17.768}, "sites": [["Pt", "3a", 0, 0, 0], ["Sn", "9e", 0.5, 0, 0], ["S", "6c", 0, 0, 0.2502], ["S", "18h", 0.1565, 0.8435, 0.0778]], "relaxed_in": "r²SCAN+rVV10", "starting_structure": "a calculated one from the Alexandria database"}}, "values": {"exfoliation_energy_meV_per_Å2": 15.8, "exfoliation_energy_meV_per_atom": 60, "exfoliation_energy_from_a_better_stacking_meV_per_Å2": 17.7, "layer_band_gap_eV": 1.77, "layer_gap_is_direct": false, "layer_least_direct_gap_eV": 1.95, "layer_valence_top_at": "Γ", "layer_conduction_bottom_at": "M", "layer_band_gap_hse06_eV": 2.42, "layer_band_gap_with_spin_orbit_eV": 1.79, "layer_ionisation_energy_eV": 6.79, "layer_electron_affinity_eV": 5.01, "layer_magnetic_order": "none", "layer_thickness_between_outermost_nuclei_Å": 2.97, "layer_strain_when_freed_percent": 0.0, "layer_spacing_in_the_crystal_Å": 5.92, "shortest_contact_between_layers_Å": 3.64}, "ground_state": {"method": "r²SCAN+rVV10", "program": "dft", "energy_above_hull_meV_per_atom": 15, "magnetic_order": "none"}, "notes_on_the_results": {"notes": ["By an estimate from runs of rigid layers, the crystal would gain 1.9 meV/Å² by sliding its layers to another stacking.", "Where the edges lie is less sure than the gap, since other valleys may come close.", "In HSE06, by the DFT code, at the same positions and without spin–orbit coupling, the layer's gap is 2.42 eV, indirect by 0.13 eV. The crystal's gap in HSE06 is 1.86 eV.", "In the DFT code's r²SCAN+rVV10, the layer's gap is 1.79 eV with spin–orbit coupling and 1.77 eV without."]}, "run_times": {"this_property": ["r²SCAN+rVV10 single point, 11 runs (12 atoms): from 9 s to 20 s (both of those: 80 k-points) on 4 vCPUs (AMD EPYC), summing to 2.4 min.", "r²SCAN+rVV10 single point (12 atoms, 80 k-points): 9 s on 16 vCPUs (AMD EPYC).", "r²SCAN+rVV10 relaxation in a fixed cell, 2 runs (12 atoms, 16 k-points, cell with vacuum, 4 steps): 9 to 12 s each on 16 vCPUs (AMD EPYC).", "r²SCAN+rVV10 single point with band energies, 2 runs (12 atoms, 16 k-points, bands at 14 k-points, cell with vacuum): 7 to 14 s each on 16 vCPUs (AMD EPYC).", "r²SCAN+rVV10 single point with band energies, 2 runs (12 atoms, 16 k-points, bands at 13 k-points, cell with vacuum): 21 to 22 s each on 4 vCPUs (AMD EPYC).", "HSE06 single point with band energies (12 atoms, 36 k-points, bands at 2 k-points, cell with vacuum): 30 s on 32 vCPUs (AMD EPYC).", "HSE06 single point (12 atoms, 4×4×4 k-mesh): 18 s on 16 vCPUs (AMD EPYC).", "r²SCAN+rVV10+SOC single point with band energies (12 atoms, 9 k-points, bands at 7 k-points, cell with vacuum): 13 s on 16 vCPUs (AMD EPYC).", "Together these used 50 vCPU-minutes."]}}